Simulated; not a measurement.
{"series": "adsorption of a growth species, as the crystal changes (reaction: InCH₃(g) → InCH₃*; face: (111)A-2×2; cover: none)", "what_changes": "the crystal", "about": "These values are gathered from the members' own records, and the series may have further members that aren't given here. A pair of members is compared in the methods that have both. The methods disagree on it if two put it in opposite orders, each by more than any stated margin, and it's otherwise too close to tell if one is within that margin. Signs are counted likewise. A percentage is null where the mean size is within the margin. Agreement between methods doesn't show that they're right.", "quantities": [{"quantity": "the adsorption energy, in eV", "methods_and_checks": ["Plane-wave PAW DFT on slabs in the DFT code, with no zero-point terms. A learned potential proposed the structures, r²SCAN+rVV10 converged them, and any other method is a single point on those. This sort of step hasn't been checked against measurements. Where 17 of our saddles' energies from the gas were set against experiments, mostly for small molecules on silicon and metals, r²SCAN+rVV10 was off by 0.38 eV on average (70% of their mean size), and too low in 16. On the same structures the error was 0.30 eV (55%) in rev-vdW-DF2, 0.28 eV (51%) in RPBE. RPBE has no dispersion term, so can put a state that dispersion binds, as it does a large adsorbed molecule, far too high. The methods' agreement is therefore also counted without it."], "members": [{"member": "GaAs", "r²SCAN+rVV10": -1.15, "HSE06-D3(BJ)": -1.26, "rev-vdW-DF2": -0.81, "RPBE": -0.19}, {"member": "InP", "r²SCAN+rVV10": -1.88, "HSE06-D3(BJ)": -1.98, "rev-vdW-DF2": -1.56, "RPBE": -0.99}], "agreement": {"margin": 0.03, "all methods but RPBE": {"on_each_member's_sign": {"agree": 2, "disagree": 0}, "on_each_pair's_order": {"agree": 1, "disagree": 0}}, "all methods": {"on_each_member's_sign": {"agree": 2, "disagree": 0}, "on_each_pair's_order": {"agree": 1, "disagree": 0}}, "HSE06-D3(BJ) against r²SCAN+rVV10": {"on_each_member's_sign": {"agree": 2, "disagree": 0}, "on_each_pair's_order": {"agree": 1, "disagree": 0}, "mean_difference": -0.105, "mean_absolute_difference_as_percent_of_the_mean_size": 6.9, "mean_absolute_difference_in_changes_between_members_as_percent_of_their_mean_size": 1.4}, "rev-vdW-DF2 against r²SCAN+rVV10": {"on_each_member's_sign": {"agree": 2, "disagree": 0}, "on_each_pair's_order": {"agree": 1, "disagree": 0}, "mean_difference": 0.33, "mean_absolute_difference_as_percent_of_the_mean_size": 21.8, "mean_absolute_difference_in_changes_between_members_as_percent_of_their_mean_size": 2.7}, "RPBE against r²SCAN+rVV10": {"on_each_member's_sign": {"agree": 2, "disagree": 0}, "on_each_pair's_order": {"agree": 1, "disagree": 0}, "mean_difference": 0.925, "mean_absolute_difference_as_percent_of_the_mean_size": 61.1, "mean_absolute_difference_in_changes_between_members_as_percent_of_their_mean_size": 9.6}}}]}